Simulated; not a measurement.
{"formula": "MoCrAl2B2", "space_group": "Amm2", "property": "electric field gradients and quadrupole couplings", "method": {"name": "r²SCAN", "program": "dft", "known_error": "In our tests on 74 crystals, 83 quadrupole couplings of various elements lay typically 10% from the measured ones, and within 25% four times in five, though small ones can be far off."}, "notes": ["The gradients are for atoms at rest. Vzz is the tensor's principal value of largest size. A coupling is the size of eQVzz/h, for the isotope's tabulated quadrupole moment Q (Stone, IAEA, INDC(NDS)-0833, 2021). A site's number counts its element's sites in the structure's order.", "The remaining notes are on the crystal's structure and ground state.", "r²SCAN puts the magnetic metals Cr, Fe and Co too low in energy beside many of their compounds, so one that has been made can seem unstable, most of all where that element is among its competing phases."], "caution": "Some of these results are doubtful; see the notes after them.", "structure": {"cell": {"a": 3.031, "b": 3.108, "c": 13.868}, "sites": [["Mo", "2a", 0, 0, 0], ["Cr", "2b", 0.5, 0, 0.174], ["Al", "2a", 0, 0, 0.7793], ["Al", "2b", 0.5, 0, 0.3877], ["B", "2a", 0, 0, 0.6235], ["B", "2b", 0.5, 0, 0.5582]], "relaxed_in": "r²SCAN", "starting_structure": "a calculated one from the Materials Project"}, "values": {"sites": {"Mo": {"Vzz_1e21_V_per_m2": 1.85, "asymmetry": 0.99, "isotope": "95Mo", "quadrupole_coupling_size_MHz": 0.983, "highest_NQR_line_MHz": 0.26}, "Cr": {"Vzz_1e21_V_per_m2": -2.02, "asymmetry": 0.04, "isotope": "53Cr", "quadrupole_coupling_size_MHz": 7.32, "highest_NQR_line_MHz": 3.66}, "Al1": {"Vzz_1e21_V_per_m2": -1.47, "asymmetry": 0.28, "Vzz_axis": "along c (towards a neighbouring B)", "isotope": "27Al", "quadrupole_coupling_size_MHz": 5.22, "highest_NQR_line_MHz": 1.54}, "Al2": {"Vzz_1e21_V_per_m2": -0.81, "asymmetry": 0.71, "Vzz_axis": "along c (towards a neighbouring B)", "isotope": "27Al", "quadrupole_coupling_size_MHz": 2.88, "highest_NQR_line_MHz": 0.798}, "B1": {"Vzz_1e21_V_per_m2": 0.21, "asymmetry": 0.01, "isotope": "11B", "quadrupole_coupling_size_MHz": 0.207, "highest_NQR_line_MHz": 0.103}, "B2": {"Vzz_1e21_V_per_m2": 0.4, "asymmetry": 0.09, "isotope": "11B", "quadrupole_coupling_size_MHz": 0.395, "highest_NQR_line_MHz": 0.198}}}, "ground_state": {"method": "r²SCAN", "program": "dft", "energy_above_hull_meV_per_atom": 31, "magnetic_order": "none"}, "notes_on_the_results": {"notes": ["By Löwdin's projections, Al1's p orbital along the axis of Vzz holds 0.74 electrons, and the two across it 0.71 each on average; Al2's p orbital along the axis of Vzz holds 0.75 electrons, and the two across it 0.71 each on average. These counts move charge from anions to cations, so they compare only between sites with like neighbours, and to about 0.03 electron. In our tests an imbalance of under 0.2 electron followed the gradient poorly.", "At Mo, Cr, B1 and B2, a coarser mesh of k-points may change the gradient by up to a quarter, or by 0.04 × 10²¹ V/m² where it is small.", "Where the asymmetry is near 1, Vzz's sign and axis say little."]}, "run_times": {"this_property": ["r²SCAN single point with electric field gradients (6 atoms, 6,120 k-points): 17 s on 16 vCPUs (AMD EPYC).", "r²SCAN single point with electric field gradients (6 atoms, 2,880 k-points): 31 s on 4 vCPUs (AMD EPYC).", "r²SCAN single point (6 atoms, 1,404 k-points): 19 s on 4 vCPUs (AMD EPYC).", "Together these used 7.9 vCPU-minutes."]}}